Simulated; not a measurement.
{"formula": "Pd4Cu2Ga", "space_group": "P1", "property": "orbital make-up of the electronic states", "method": {"name": "r²SCAN, with Löwdin's projections of the states", "program": "our DFT code", "known_error": "In our tests on 61 crystals, our DFT code and VASP agreed within 0.05 eV on a centre and 1 point on a share nine times in ten, but another choice of orbitals often changes a share by 10 to 60% of itself, and typically moves a centre by 0.1 eV, or by 0.3 for an early metal's d and 0.7 for a metal's p."}, "notes": ["Our DFT code projects the states on free atoms' orbitals, made orthogonal by Löwdin's method, and our own script averages over energy, so counts and shares are approximate.", "A shell's centre is the mean energy of the middle 80% of its filled states, over all its element's atoms, and its marks are the means around their 10% and 90% points. Its count includes its share of the bonds, so a formally empty shell has one too.", "Energies are from the Fermi level, and states are counted down to −12 eV, or −17 for Ga 4s and Ga 4p. A shell may have gaps between its marks, so its centre is a mean and needn't be a level. Weight in a distant band can pull a mark far out, and the centre too.", "Densities of states are of both spins, and are converged to about 5%, except beside narrow peaks and in dips. Those at the Fermi level are averaged over about 0.1 eV, so beside a steep edge they take in its tail.", "The rest of the states lies in shells that aren't named, such as most elements' outer s, or in no orbital, as between the atoms. Most metals' empty p shells aren't projected on, so their neighbours' counts and shares take in part of that weight."], "structure": {"cell": {"a": 5.343, "b": 6.279, "c": 6.608, "alpha": 113.15, "beta": 94.84, "gamma": 103.51}, "sites": [["Pd", "1a", 0, 0, 0], ["Pd", "1a", 0.0437, 0.314, 0.4454], ["Pd", "1a", 0.204, 0.8442, 0.2882], ["Pd", "1a", 0.2647, 0.1428, 0.7217], ["Pd", "1a", 0.3789, 0.4429, 0.1726], ["Pd", "1a", 0.5049, 0.0036, 0.0166], ["Pd", "1a", 0.6399, 0.57, 0.8467], ["Pd", "1a", 0.7632, 0.1358, 0.7072], ["Cu", "1a", 0.4102, 0.7288, 0.586], ["Cu", "1a", 0.7212, 0.8565, 0.2857], ["Cu", "1a", 0.8574, 0.4272, 0.1389], ["Cu", "1a", 0.8943, 0.7126, 0.557], ["Ga", "1a", 0.1429, 0.5746, 0.8702], ["Ga", "1a", 0.534, 0.2705, 0.433]], "relaxed_in": "r²SCAN", "starting_structure": "a calculated one from the Alexandria database"}, "values": {"filled_shells": {"Pd 4d": {"electrons_per_atom": 9.4, "centre_eV": -2.85, "lower_mark_eV": -4.8, "upper_mark_eV": -0.9}, "Cu 3d": {"electrons_per_atom": 9.8, "centre_eV": -2.33, "lower_mark_eV": -3.9, "upper_mark_eV": -1.1}, "Ga 4s": {"electrons_per_atom": 1.2, "centre_eV": -6.99, "lower_mark_eV": -8.8, "upper_mark_eV": -1.4}, "Ga 4p": {"electrons_per_atom": 2.1, "centre_eV": -4.01, "lower_mark_eV": -6.0, "upper_mark_eV": -1.1}}, "states_at_the_fermi_level_per_eV_per_atom": 0.37, "mean_states_per_eV_per_atom_in_ranges_from_the_fermi_level": {"−1.5 to 0 eV": 1.29, "−0.3 to 0 eV": 0.41, "0 to 0.3 eV": 0.33, "0 to 1.5 eV": 0.3}, "shares_at_the_fermi_level_percent": {"Pd 4d": 53, "Ga 4p": 11, "Cu 3d": 10, "Ga 4s": 5, "the rest": 22}, "states_at_the_fermi_level_per_eV_per_atom_of_its_element": {"Pd 4d": 0.35, "Cu 3d": 0.13, "Ga 4s": 0.12, "Ga 4p": 0.28}}, "ground_state": {"method": "r²SCAN", "program": "our DFT code", "energy_above_hull_meV_per_atom": 73, "magnetic_order": "none"}, "notes_on_the_results": {"notes": ["Within 1.5 eV of the Fermi level the density of states, per eV and atom and averaged over about 0.1 eV, is highest (2.23) at the lower end of that range. Within 1.5 eV of the Fermi level it is lowest (0.26) at +0.65 eV."]}, "run_times": {"this_property": ["Our DFT code, r²SCAN single point with density of states (14 atoms, 294 k-points, 1,716-point k-mesh for the density of states): 12 min on 16 vCPUs (Intel Xeon)."]}}